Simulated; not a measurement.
{"material": "amorphous Hf₇₀Y₂₂Sr₈ oxide", "nominal_atomic_percent": {"Hf": 24.91, "O": 64.41, "Sr": 2.85, "Y": 7.83}, "how_its_cells_were_made": "The learned potential PET-MAD-S 1.6 cooled 6 melts of about 101 atoms (starting temperature 4100 to 4500 K) at 90 to 99 K/ps, with its pressure corrected to DFT's, to 45% of their starting temperature, and then to 300 K in a few ps. VASP, in r²SCAN+rVV10 without spin, then relaxed each glass's atoms and volume at 0 K. Springs kept the hot anions from pairing. So fast a quench leaves more disorder than a real glass has, and the composition may really crystallise or unmix.", "cell": "Number 1 of 6. One cell's values scatter about the glass's.", "atoms_in_the_cell": {"Hf": 25, "O": 65, "Sr": 3, "Y": 8}, "structure": {"method": "A learned potential's quench, last relaxed in r²SCAN+rVV10 by our DFT code.", "cubic_cell_side_angstrom": 10.97, "positions_angstrom": {"Hf": [[7.3, 5.95, 0.71], [1.41, 10.18, 6.16], [0.5, 2.23, 8.29], [5.97, 4.16, 9.13], [3.61, 1.44, 7.28], [3.72, 5.03, 6.33], [8.99, 3.18, 10.3], [1.06, 1.84, 2.08], [0.0, 10.69, 10.67], [5.63, 6.4, 3.93], [5.99, 2.33, 1.05], [7.65, 9.91, 0.12], [7.27, 9.65, 3.93], [1.77, 7.5, 0.55], [8.97, 9.29, 6.7], [9.58, 1.45, 5.33], [1.34, 5.22, 9.2], [5.06, 10.26, 9.38], [2.27, 7.43, 3.67], [6.86, 1.4, 7.41], [6.62, 3.37, 4.51], [3.15, 1.97, 10.52], [8.82, 1.27, 2.25], [4.07, 6.95, 9.57], [8.94, 6.61, 3.87]], "O": [[4.59, 3.44, 10.86], [7.34, 2.6, 2.77], [6.91, 5.06, 7.66], [0.59, 8.82, 10.55], [10.58, 0.15, 1.66], [1.02, 8.53, 4.77], [10.29, 5.58, 5.03], [1.95, 3.3, 3.34], [2.28, 6.98, 8.63], [3.44, 8.36, 10.87], [7.76, 2.76, 8.7], [5.59, 1.99, 5.57], [6.87, 0.03, 9.16], [8.47, 5.49, 2.28], [8.32, 0.46, 4.12], [1.68, 4.9, 7.14], [9.92, 2.68, 1.05], [10.37, 7.31, 2.68], [9.28, 9.77, 10.0], [1.75, 8.77, 2.17], [5.91, 6.1, 10.04], [5.17, 2.53, 8.17], [10.71, 2.75, 6.5], [10.91, 9.14, 7.22], [6.9, 9.05, 5.95], [10.65, 3.84, 9.22], [8.6, 0.32, 6.86], [5.2, 0.05, 7.29], [2.38, 0.67, 2.87], [4.84, 4.51, 4.62], [8.01, 2.75, 5.85], [4.16, 7.91, 3.66], [5.53, 5.69, 2.02], [3.02, 3.03, 6.03], [7.04, 3.78, 0.05], [8.84, 5.27, 10.45], [3.47, 0.5, 9.11], [7.69, 1.13, 0.56], [8.22, 10.05, 2.09], [7.1, 7.68, 3.39], [2.28, 2.94, 8.92], [3.18, 0.23, 5.61], [10.35, 2.24, 3.58], [7.96, 7.79, 0.25], [1.53, 0.71, 7.5], [1.96, 3.16, 0.79], [2.03, 6.11, 2.19], [2.72, 8.74, 6.59], [8.47, 7.82, 7.9], [5.46, 10.33, 3.84], [1.68, 0.73, 0.22], [4.75, 0.88, 0.37], [10.75, 6.28, 8.24], [10.89, 10.92, 5.0], [4.8, 2.81, 2.56], [4.95, 6.78, 5.9], [0.4, 6.19, 10.79], [2.91, 5.7, 10.73], [9.16, 8.62, 4.77], [2.35, 5.94, 5.05], [5.76, 9.43, 0.09], [4.34, 5.25, 8.22], [10.28, 1.29, 9.53], [5.0, 8.45, 8.42], [7.32, 5.37, 4.73]], "Sr": [[9.14, 4.71, 7.15], [10.74, 4.96, 1.71], [3.97, 9.93, 1.84]], "Y": [[4.63, 9.39, 5.82], [3.65, 1.91, 4.15], [6.47, 7.12, 7.46], [1.08, 7.16, 6.76], [9.75, 7.47, 9.81], [10.7, 9.38, 3.19], [3.53, 4.53, 1.66], [0.95, 4.06, 5.13]]}}, "density": {"method": "The volume that VASP's r²SCAN+rVV10 gave after the learned potential's quench.", "known_error": "It was 4% from the measured density (root mean square) in 45 oxide glasses and dense films.", "g_per_cm3": 8.15}, "thermal_conductivity": {"method": "Calculated by the harmonic theory of Allen and Feldman, in r²SCAN+rVV10 without spin, by our plane-wave PAW DFT code. That relaxed the cell's atoms again at its volume, to 0.003 eV/Å, and found its force constants by perturbation theory, at 500 eV and Γ. They were interpolated to 4×4×4 wavevectors, with the long-ranged forces of the Born charges. A mode's diffusivity sums its couplings to the others by the heat flux, and we gave that sum's delta function a Gaussian's standard deviation of 1 meV, which is four spacings of the lower half of the modes. The modes have Bose–Einstein statistics, and the structure is frozen at every temperature. Anharmonicity, the long free paths of sound waves, any electrons' heat and a film's interfaces are left out.", "known_error": "It usually reads low, and it failed its check on films. For about 55 bulk oxide glasses at room temperature, it gave a median 0.8 of the measured value, and 0.65 to 1.1 for eight in ten. About a quarter of those were measured as diffusivities, which we multiplied by our own heat capacities. For 19 oxide and nitride films the median was 0.8 too, but that range was 0.5 to 1.6, and it predicted the changes between one laboratory's films no better than assuming none. In–Zn and In–Ga–Zn oxides read 0.45 to 0.75, and no oxide of Hf or Zr could be checked. Other temperatures are nearly unchecked, and the cold values can be much lower still, as Si₃N₄'s was at 100 K.", "at_300_k_w_per_m_k": 0.803, "along_x_y_and_z_at_300_k_w_per_m_k": [0.853, 0.778, 0.778], "by_temperature_w_per_m_k": {"100 K": 0.42, "150 K": 0.566, "200 K": 0.673, "250 K": 0.749, "300 K": 0.803, "400 K": 0.87, "500 K": 0.906, "600 K": 0.927}}, "dielectric_response": {"method": "Perturbation theory in r²SCAN+rVV10 by our DFT code, on a shifted 2×2×2 mesh, with the ions' part from the harmonic modes at Γ. One soft mode can dominate that part in a cell.", "known_error": "These weren't themselves checked against measurements. In 356 oxide cells both constants were a median 2% above those of a method in VASP, whose static constant erred by about 25% against measured oxides. That one was 1.6 to 1.8 times too high for five of nine films with much La or Zr, and only 0.4 to 0.6 of the four highest measured constants, those of Nb₂O₅, SrTa₂O₆, LaLuO₃ and a bismuth borate.", "electronic_dielectric_constant": 4.14, "static_dielectric_constant": 19.8, "mean_born_charges_e": {"Hf": 4.83, "O": -2.45, "Sr": 2.63, "Y": 3.83}}, "run_times": ["r²SCAN+rVV10 relaxation, perturbation theory with a field and Allen–Feldman sums in our DFT code (101 atoms): 832 s on 16 vCPUs (AMD EPYC)."]}